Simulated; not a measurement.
{"formula": "Mg4Ni2GaAl", "space_group": "P-6m2", "property": "electric field gradients and quadrupole couplings", "method": {"name": "r²SCAN", "program": "our DFT code", "known_error": "In our tests on 74 crystals, 83 quadrupole couplings of various elements lay typically 10% from the measured ones, and within 25% four times in five, though small ones can be far off."}, "notes": ["The gradients are for atoms at rest. Vzz is the tensor's principal value of largest size. A coupling is the size of eQVzz/h, for the isotope's tabulated quadrupole moment Q (Stone, IAEA, INDC(NDS)-0833, 2021). A site's number counts its element's sites in the structure's order."], "caution": "Some of these results are doubtful; see the notes after them.", "values": {"sites": {"Mg1": {"Vzz_1e21_V_per_m2": -0.42, "asymmetry": 0.0, "isotope": "25Mg", "quadrupole_coupling_size_MHz": 2.04, "highest_NQR_line_MHz": 0.612}, "Mg2": {"Vzz_1e21_V_per_m2": -0.45, "asymmetry": 0.0, "isotope": "25Mg", "quadrupole_coupling_size_MHz": 2.16, "highest_NQR_line_MHz": 0.647}, "Ni1": {"Vzz_1e21_V_per_m2": -1.17, "asymmetry": 0.0, "isotope": "61Ni", "quadrupole_coupling_size_MHz": 4.58, "highest_NQR_line_MHz": 2.29}, "Ni2": {"Vzz_1e21_V_per_m2": -1.14, "asymmetry": 0.0, "isotope": "61Ni", "quadrupole_coupling_size_MHz": 4.48, "highest_NQR_line_MHz": 2.24}, "Ga": {"Vzz_1e21_V_per_m2": 12.4, "asymmetry": 0.0, "isotope": "69Ga", "quadrupole_coupling_size_MHz": 51.3, "highest_NQR_line_MHz": 25.6}, "Al": {"Vzz_1e21_V_per_m2": 4.41, "asymmetry": 0.0, "Vzz_axis": "along c", "isotope": "27Al", "quadrupole_coupling_size_MHz": 15.6, "highest_NQR_line_MHz": 4.69}}}, "structure": {"cell": {"a": 4.227, "c": 8.558}, "sites": [["Mg", "2g", 0, 0, 0.3337], ["Mg", "2h", "1/3", "2/3", 0.1662], ["Ni", "1a", 0, 0, 0], ["Ni", "1d", "1/3", "2/3", 0.5], ["Ga", "1e", "2/3", "1/3", 0], ["Al", "1f", "2/3", "1/3", 0.5]], "relaxed_in": "r²SCAN", "starting_structure": "a calculated one from the Open Quantum Materials Database"}, "ground_state": {"method": "r²SCAN", "program": "our DFT code", "energy_above_hull_meV_per_atom": 74, "magnetic_order": "none"}, "notes_on_the_results": {"notes": ["By Löwdin's projections, Al's p orbital along the axis of Vzz holds 0.95 electrons, and the two across it 1.12 each on average. These counts move charge from anions to cations, so they compare only between sites with like neighbours, and to about 0.03 electron. In our tests an imbalance of under 0.2 electron followed the gradient poorly.", "The gradient at Ni1 and Ni2 is less sure than the known error says. In our repeats of gradients over 0.3 × 10²¹ V/m² that passed our other checks, our DFT code's and VASP's sizes differed by over a quarter at 17 of 48 sites of Ni and 12 of 44 of Ir, against 4% of all others.", "At Mg1, Mg2, Ni1, Ni2 and Ga, a coarser mesh of k-points may change the gradient by up to a quarter, or by 0.04 × 10²¹ V/m² where it is small."]}, "run_times": {"this_property": ["Our DFT code, r²SCAN single point with electric field gradients (8 atoms, 3,610 k-points): 11 s on 16 vCPUs (AMD EPYC).", "Our DFT code, r²SCAN single point with electric field gradients (8 atoms, 1,800 k-points): 49 s on 4 vCPUs (Intel Xeon).", "Our DFT code, r²SCAN single point (8 atoms, 864 k-points): 49 s on 4 vCPUs (Intel Xeon).", "Together these used 9.5 vCPU-minutes."]}}